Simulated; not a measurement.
{"formula": "Ni2Ga", "space_group": "P6_3/mmc", "property": "vacancy", "of": {"defect": "Ga vacancy", "charge": 0}, "method": {"name": "r²SCAN supercell, relaxed in a fixed cell", "program": "dft", "known_error": "In 25 pure metals the vacancy's energy was 0.3 eV from the measured one on average and up to 1.1 eV off; no alloy or metallic compound was checked, and of magnetic compounds only two oxides, whose O vacancies were 0.3 and 0.9 eV too high."}, "notes": ["It is in a supercell of 72 atoms that repeats every 9.4 Å.", "In the compound the chemical potential of Ga is at most its element's, and wherever it is lower, the vacancy costs less by as much.", "The remaining notes are on the crystal's structure and ground state.", "A real form can lie above another if it is made at high pressure or temperature. DFT can also misrank two forms, as r²SCAN puts rutile above anatase, and hcp Co above bcc."], "caution": "Some of these results are doubtful; see the notes after them.", "values": {"formation_energy_with_its_atom_put_in_its_element_eV": 1.44, "the_same_with_no_atom_moved_eV": 3.18, "element_as": "α-Ga (space group Cmce)", "change_of_net_moment_muB": 0.0}, "structure": {"cell": {"a": 3.998, "c": 4.962}, "sites": [["Ni", "2a", 0, 0, 0], ["Ni", "2c", "1/3", "2/3", 0.25], ["Ga", "2d", "1/3", "2/3", 0.75]], "relaxed_in": "r²SCAN", "starting_structure": "a calculated one from the Materials Project"}, "ground_state": {"method": "r²SCAN", "program": "dft", "energy_above_hull_meV_per_atom": 32, "magnetic_order": "none"}, "notes_on_the_results": {"notes": ["Another defect let the crystal relax to a form that is 6 meV per atom lower, so the crystal may be unstable, though in a metal so small a gain may come from the sampling of k-points.", "Relaxing moves the nearest atoms: 11 Ni by between 0.81 Å inwards and 0.10 Å outwards. The distances that shorten by 0.4 Å or more, to under 3.6 Å, are 6 Ni–Ni from 3.39 to 2.56 Å, 3 Ni–Ni from 4.00 to 2.60 Å and 3 Ga–Ga from 4.00 to 3.58 Å.", "One Ni lies 7.4 Å away, about as far as the supercell reaches, yet its bond to one Ga, which is 5.0 Å from the defect, goes from 2.48 to 2.60 Å. So the distortion may be that of the defect and its copies together, and a lone one's may differ. A learned potential (PET-OMat) finds the crystal itself ready to distort, which may be its own error, so DFT started from the undistorted crystal. Other minima weren't looked for, and one may be lower.", "The remaining notes are on the crystal's structure and ground state.", "The crystal lies 32 meV per atom above another structure of this formula, one built by analogy with a form of Pt₂Ga, in space group Pmma."]}, "run_times": {"this_property": ["The learned potential PET-OMat, relaxations of a supercell with a vacancy (71 atoms, 1 defect position): 41 s on 16 vCPUs (AMD EPYC).", "r²SCAN relaxation in a fixed cell, 2 runs (3×3×3 k-mesh): 97 s (72 atoms, 5 steps) and 2.0 min (71 atoms, 9 steps) on 16 vCPUs (AMD EPYC).", "r²SCAN single point, 4 runs (71 atoms): from 34 s (3×3×3 k-mesh) to 3.4 min (3×3×3 k-mesh, spin-polarised) on 16 vCPUs (AMD EPYC), summing to 8.1 min.", "r²SCAN single point, 2 runs (6 atoms): 7 s (324 k-points) and 16 s (2,352 k-points) on 4 vCPUs (AMD EPYC).", "Together these used 3.3 vCPU-hours.", "Its runs, timed or not, include those on the perfect crystal, but not any shared ones behind its element's energy."]}}